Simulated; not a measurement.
{"property": "capture of carriers at a defect's level", "host": "wurtzite AlN", "formula": "AlN", "space_group": "P6_3mc", "defect": "Ti on a site of Al next to Zr on a site of Al", "symbol": "Ti_Al–Zr_Al", "level": "(+1/0)", "series": ["Capture at the levels of Ti_Al–Zr_Al in wurtzite AlN", "Capture at the (+1/0) level of Ti_Al in wurtzite AlN, alone and with a neighbouring defect", "Capture at the (+1/0) level of Zr_Al in wurtzite AlN, alone and with a neighbouring defect"], "method": "Every value is calculated by DFT, and not measured, in our plane-wave PAW DFT code. Each is under its method's name: the screened hybrid HSE06; DD-r²SCAN, which is r²SCAN with a share of 1/ε∞ = 0.236 of unscreened exact exchange; the middle-range hybrid HISS; or plain r²SCAN, whose gap is too narrow. The cell has 160 sites, on r²SCAN's lattice, with one mean-value k-point and smooth cutoffs centred on 480 eV (HSE06 and HISS) and 510 eV (DD-r²SCAN and r²SCAN). Each charge's start came from a search of many sites, shapes and spins in r²SCAN and HSE06, on an earlier build. HSE06 relaxed those starts. To find two states that a downhill path joins, one charge's structure is then given the other charge and relaxed. Each method relaxed both states at those spins, and followed each along the line through the minima, with closed shells kept unpolarised. Lower electronic states were searched for at both minima's structures, and not at the other points. The points take a looser SCF tolerance than the default, which moved a test's energy by under 0.2 meV. Where the carrier leaves its orbital on the defect, the difference of the two curves is extended as a straight line. Levels have Kumagai and Oba's correction (Phys. Rev. B 89, 195205), and count from that method's own band edges. The ions beyond the cell are added, as a second vibration that a point charge displaces, to the relaxation energies, Huang–Rhys factors, light, barriers and cross-sections. Cross-sections follow Alkauskas, Yan and Van de Walle (Phys. Rev. B 90, 075202), on each method's anharmonic curves. All take HSE06's electron–phonon coupling with the bands within 26 meV of the edge, uncorrected for the cell's charge, and a point charge's Sommerfeld factor at HSE06's harmonic mean mass. That analysis is by our own code. There is no spin–orbit coupling, dispersion term, vibrational entropy or narrowing of the gap by vibrations.", "lab_check": {"result": "This kind missed most of the marks that were set before it was compared with measurements. Only its levels passed. The figures are HSE06's, mostly for Si, Ge and GaN, and no gate oxide or silicon nitride was checked.", "levels": "Passed in HSE06 and DD-r²SCAN, and missed in the other two. 55 of 57 were found, and missed by 0.13 eV on average (10% of the gap), and by up to 0.67. DD-r²SCAN's missed by 0.13, HISS's by 0.18 and r²SCAN's by 0.28. Differences within a host missed by 0.14 eV, which is 90% of their mean size, though those over 0.2 eV had the right sign in 93% of pairs. The only three in oxides (Ga₂O₃ and ZnO) were all about 0.4 eV too shallow (34 to 71% of their depth). HSE06's gaps of GaN and AlN are 8% too narrow, and the other hybrids' 5 to 16% too wide. Oxides' gaps may be further off.", "relaxation_energies": "Missed. 20 were too large by 0.17 eV on average (53% of the measured mean), as an offset and not a factor, and the other hybrids' were larger still. In GaN about 0.07 eV of that comes from how the measured ones are defined. Changes within a host were good to 28%, and those over 0.1 eV had the right sign in 96% of pairs. Ten phonon energies were 37% too low, largely as they leave out the ions beyond the cell.", "light": "Missed. All 16 energies were too low, by 0.45 eV on average (17%; DD-r²SCAN's missed by 12% and HISS's by 11%) and by up to 1.3 in ZnO, though changes over 0.2 eV within a host all had the right sign. Ten widths in GaN were within 11% on average, but their order was unreliable.", "cross_sections": "Missed badly. 30 of 44 got a value. The 16 that release under three times their relaxation energy were off by a median factor of 10, and by up to 10⁵. The other 14 were off by a median factor of about 6,000, and by up to 10¹⁰ or more, nearly all too low, as were all 7 at attractive centres.", "barriers": "Missed. The cross-sections' own had a value for only 11, which missed by 0.02 eV on average, or as much as their size. Of the 16 classical barriers on the curves, 8 were under 0.1 eV, and the rest were 0.12 to 2.3 eV. So a high barrier or a small cross-section here doesn't show that the real capture is slow."}, "known_error": "A random sample, of 69 levels of 25 defects, was repeated in HSE06 in a cell about twice as large, at one k-point. In gaps over 2 eV the levels moved by 0.3% of the gap on average, the relaxation energies by 1.5% of their mean and the barriers by 5% of theirs. In narrower gaps those were 1.3%, 7% and 27%, the last mostly in a few cases. Cross-sections typically moved under twofold, but at worst by over 10⁵ (in Ge). By the later, fuller set of those repeats, about one in nine distances between the minima, and one in seven Huang–Rhys factors, moved by 10% or more. Searching 26 crossings in all coordinates changed their barriers by about 20% of their mean, and lowered 5 by over 0.1 eV. In a small cell, VASP's HSE06 repeated 172 sums of the two relaxation energies to 0.3% of their mean in the wider gaps, and to 0.5% in the narrower. In one more it ended in another electronic state, and was 55% higher. A barrier that rests on an extended curve is rough. Searching 61 defects again, with three times the random moves, found a lower state at 7 of their 183 stable charges (4%).", "definitions": "Q is the mass-weighted distance along the straight line from the higher charge's minimum (x = 0) to the lower's (x = 1). A charge's relaxation energy is its energy at the other's structure above its own minimum. Its phonon energy is from the cell's curvature along Q about that minimum, and its Huang–Rhys factor counts the phonons in its relaxation. A barrier on the curves is the least classical energy at which the two states meet, with the carrier at its band's edge. Tunnelling or a crossing off the line can make a real activation energy far lower, and a repulsive centre's field adds to it. Marcus's is (released − λ)²/4λ, for the mean relaxation energy λ, where the two are within twofold. A capture is inverted if it releases more than the final charge's relaxation energy. Light's energies are vertical ones, between the level and that band's edge. They're given where they lie in the gap and both charges keep the carrier on the defect, and don't show that it glows. A width is at half height, for a Gaussian. It takes one vibration along the line for all those in the cell, and so is narrower than they would give wherever soft and stiff ones both take part. A cross-section is for direct capture by many phonons alone, into one final structure, and is the coefficient over √(3kT/m), with the density-of-states mass. It leaves out capture through excited or hydrogen-like states, other vibrations, Auger capture and light, so a real one can be far larger. The carrier is taken to be in its band, though many oxides trap holes by themselves. A host's atom between the sites, with an empty site beside it, has sometimes just swung aside by about 1 Å, with its bonds whole. A small v is a vacancy.", "band_gap_eV": {"HSE06": 5.59, "DD-r²SCAN": 6.65, "HISS": 6.62, "r²SCAN": 4.91}, "level_above_valence_band_eV": {"HSE06": 4.08, "DD-r²SCAN": 4.62, "HISS": 4.61, "r²SCAN": 3.41}, "distance_between_the_minima_u½Å": {"HSE06": 2.38, "DD-r²SCAN": 1.86, "HISS": 1.49, "r²SCAN": 2.07}, "longest_move_of_an_atom_Å": {"HSE06": 0.21, "DD-r²SCAN": 0.14, "HISS": 0.12, "r²SCAN": 0.18}, "part_of_each_relaxation_energy_from_ions_beyond_the_cell_eV": 0.2, "states": [{"charge": 1, "net_spin_μB": 1, "structure_in_HSE06": "One Ti lies on a 4-fold site of Al, with 4 N at 1.94 to 2.07 Å. One Zr lies on a 4-fold site of Al, with 5 N at 2.03 to 2.87 Å. Those two atoms are 3.12 Å apart.", "relaxation_energy_eV": {"HSE06": 0.86, "DD-r²SCAN": 0.87, "HISS": 0.86, "r²SCAN": 0.78}, "phonon_energy_meV": {"HSE06": 30, "DD-r²SCAN": 41, "HISS": 51, "r²SCAN": 33}, "Huang_Rhys_factor": {"HSE06": 23.0, "DD-r²SCAN": 18.0, "HISS": 15.0, "r²SCAN": 20.0}}, {"charge": 0, "net_spin_μB": 2, "structure_in_HSE06": "One Ti lies on a 4-fold site of Al, with 4 N at 2.00 to 2.10 Å. One Zr lies 0.36 Å from a 4-fold site of Al, with 5 N at 2.03 to 2.70 Å. Those two atoms are 2.81 Å apart.", "relaxation_energy_eV": {"HSE06": 0.78, "DD-r²SCAN": 0.79, "HISS": 0.81, "r²SCAN": 0.76}, "phonon_energy_meV": {"HSE06": 33, "DD-r²SCAN": 39, "HISS": 47, "r²SCAN": 35}, "Huang_Rhys_factor": {"HSE06": 19.0, "DD-r²SCAN": 17.0, "HISS": 15.0, "r²SCAN": 18.0}}], "electron_capture": {"reaction": "Ti_Al–Zr_Al(+1) + e⁻ → Ti_Al–Zr_Al(0)", "centre": "attractive", "energy_released_eV": {"HSE06": 1.51, "DD-r²SCAN": 2.03, "HISS": 2.01, "r²SCAN": 1.49}, "barrier_rests_on_an_extended_curve_in": "DD-r²SCAN, HISS and r²SCAN", "Marcus's_barrier_eV": {"HSE06": 0.15, "DD-r²SCAN": 0.44, "HISS": 0.41, "r²SCAN": 0.17}, "emitted_light_eV": {"HSE06": 0.73, "DD-r²SCAN": 1.24, "HISS": 1.2, "r²SCAN": 0.74}, "its_width_at_0_K_eV": {"HSE06": 0.43, "DD-r²SCAN": 0.48, "HISS": 0.53, "r²SCAN": 0.46}, "absorbed_light_that_frees_the_carrier_eV": {"HSE06": 2.37, "DD-r²SCAN": 2.9, "HISS": 2.87, "r²SCAN": 2.27}, "doubts_on_the_cross_section": "The coupling along the line is very weak, as it is where symmetry forbids it, so other vibrations, or a band just past the edge, may carry the capture. An attractive centre often captures much faster through its hydrogen-like states.", "direct_multiphonon_cross_section_at_300_K_cm²": {"HSE06": 1.2e-19, "DD-r²SCAN": 3.2e-22, "HISS": 9.9e-22, "r²SCAN": 1.8e-19}, "its_range_among_the_hybrids_in_decades": 2.6, "in_HSE06": {"coupling_eV_per_u½Å": 0.0004, "coupling_taken_at": "Ti_Al–Zr_Al(0)", "Sommerfeld_factor_at_300_K": 11.0, "coefficient_at_300_K_cm³_per_s": 2.6e-12, "cross_section_cm²": {"150 K": 1.4e-19, "450 K": 1.5e-19}, "its_activation_energy_near_300_K_eV": 0.0}}, "hole_capture": {"reaction": "Ti_Al–Zr_Al(0) + h⁺ → Ti_Al–Zr_Al(+1)", "centre": "neutral", "energy_released_eV": {"HSE06": 4.08, "DD-r²SCAN": 4.62, "HISS": 4.61, "r²SCAN": 3.41}, "barrier_on_the_curves_eV": {"HSE06": "over 2.5", "DD-r²SCAN": "over 2.5", "HISS": "over 2.5", "r²SCAN": "over 2.5"}, "Marcus's_barrier_eV": {"HSE06": "over 2.5", "DD-r²SCAN": "over 2.5", "HISS": "over 2.5", "r²SCAN": 2.28}, "emitted_light_eV": {"HSE06": 3.23, "DD-r²SCAN": 3.75, "HISS": 3.75, "r²SCAN": 2.63}, "its_width_at_0_K_eV": {"HSE06": 0.49, "DD-r²SCAN": 0.53, "HISS": 0.55, "r²SCAN": 0.48}, "absorbed_light_that_frees_the_carrier_eV": {"HSE06": 4.86, "DD-r²SCAN": 5.4, "HISS": 5.42, "r²SCAN": 4.17}, "doubts_on_the_cross_section": "In HSE06 the capture releases over three times its relaxation energy, where one vibration gives far too little, and other routes usually take over. The coupling along the line is very weak, as it is where symmetry forbids it, so other vibrations, or a band just past the edge, may carry the capture.", "direct_multiphonon_cross_section_at_300_K_cm²": {"HSE06": "under 1e-24", "DD-r²SCAN": "under 1e-24", "HISS": "under 1e-24", "r²SCAN": "under 1e-24"}, "in_HSE06": {"coupling_eV_per_u½Å": 0.0002, "coupling_taken_at": "Ti_Al–Zr_Al(0)", "Sommerfeld_factor_at_300_K": 1.0}}, "agreement_between_methods": {"the_level_lies": {"in the gap's upper half": "HSE06, DD-r²SCAN, HISS and r²SCAN"}, "the_lower_barrier_on_the_curves_is": {"the electron's": "HSE06, DD-r²SCAN, HISS and r²SCAN"}, "the_electron's_capture_is": {"inverted": "HSE06, DD-r²SCAN, HISS and r²SCAN"}, "the_hole's_capture_is": {"inverted": "HSE06, DD-r²SCAN, HISS and r²SCAN"}, "range_of_λ_among_the_hybrids_as_percent_of_its_mean": 2}, "atoms_in_HSE06": {"orbital_that_takes_the_carrier": "By Löwdin's projections at x = 0.5 and one k-point, which can make like atoms differ, it has 52% on Ti1 (mostly d) and 19% on Zr1 (mostly d), and 1% on the half of the atoms that is furthest from the defect.", "bonds_and_near_distances_that_change_most_Å_from_+1_to_0": ["Ti1–Zr1 3.12 → 2.81", "N6–Zr1 2.873 → 2.697", "N7–Zr1 2.086 → 2.222", "N8–Ti1 2.811 → 2.876", "N1–Ti1 1.941 → 1.996", "N2–Ti1 1.941 → 1.996", "N3–Al1 1.875 → 1.828"], "columns": "atom | place at x = 0, in Å from the defect's middle | move to x = 1, in Å | moments at x = 0 and 1, in μB | Bader charges likewise", "nearest_atoms": ["Ti1 | 0.00 -0.93 -1.25 | 0.00 0.09 0.07 | 0.76 1.03 | 1.85 1.67", "Zr1 | 0.00 0.93 1.25 | 0.00 -0.07 -0.19 | 0.05 0.41 | 2.34 2.14", "N1 | 1.68 -1.80 -1.70 | 0.00 0.00 0.02 | 0.00 0.02 | -2.28 -2.33", "N2 | -1.68 -1.80 -1.70 | 0.00 0.00 0.02 | 0.00 0.02 | -2.28 -2.33", "N3 | 0.00 -1.05 0.81 | 0.00 -0.11 0.09 | 0.03 0.07 | -2.12 -2.18", "N4 | -1.71 1.93 0.76 | -0.03 0.03 0.00 | 0.01 0.03 | -2.27 -2.32", "N5 | 1.71 1.93 0.76 | 0.03 0.03 0.00 | 0.01 0.03 | -2.27 -2.32", "N6 | 0.00 1.08 -1.62 | 0.00 0.07 -0.01 | 0.04 0.05 | -2.34 -2.37", "N7 | 0.00 0.95 3.34 | 0.00 -0.01 -0.06 | 0.00 0.02 | -2.29 -2.34", "N8 | 0.00 -0.84 -4.06 | 0.00 0.01 0.01 | 0.00 0.00 | -2.47 -2.47", "Al1 | -1.59 -1.82 1.42 | -0.01 -0.02 0.02 | 0.01 0.03 | 2.48 2.48"]}, "curves_in_HSE06": {"columns": "x | Q in u½Å | the cell's energy in eV above its own minimum, of Ti_Al–Zr_Al(+1) | of Ti_Al–Zr_Al(0). Brackets mark a point that the curve leaves out, as one charge's electrons are changing their state there or before it, and a dash one that wasn't obtained.", "points": ["-1.94 | -4.62 | 2.618 | –", "-1.46 | -3.47 | 1.418 | (2.777)", "-0.97 | -2.32 | 0.611 | 1.848", "-0.47 | -1.12 | 0.140 | 1.111", "0.00 | 0.00 | 0.000 | 0.577", "0.25 | 0.59 | 0.039 | 0.356", "0.50 | 1.19 | 0.159 | 0.169", "0.75 | 1.78 | 0.362 | 0.044", "1.00 | 2.38 | 0.657 | 0.000", "1.45 | 3.44 | 1.437 | 0.161", "1.86 | 4.41 | 2.464 | 0.623", "2.26 | 5.36 | 3.804 | 1.422", "2.66 | 6.32 | 5.513 | 2.622"]}, "host_crystal": {"primitive_cell_Å": ["3.1071 0.0000 0.0000", "-1.5536 2.6908 0.0000", "0.0000 0.0000 4.9789"], "supercell_matrix": [[-4, 0, 0], [1, -2, 2], [2, 5, 0]], "nearest_image_Å": 12.4, "means_over_directions_in_r²SCAN": {"optical_permittivity": 4.24, "static_permittivity": 8.23, "mean_longitudinal_optical_phonon_meV": 113}, "masses_of_one_band_and_valley_in_HSE06": {"electron": {"density_of_states": 0.3, "harmonic_mean": 0.3}, "hole": {"density_of_states": 1.6, "harmonic_mean": 0.64}}}, "run_times": ["HSE06 relaxation and search for lower electronic states in our DFT code, 3 runs (160 atoms): 26 to 34 s each on one H100.", "HSE06 in our DFT code: both charges' relaxations, the points of both curves, and the searches for lower electronic states (160 atoms): 209 s on one H100.", "HSE06 relaxation of the perfect supercell, and band edges in the primitive cell, in our DFT code (160 atoms): 16 s on one H200.", "HSE06 electron–phonon couplings with the band edges in our DFT code (160 atoms): 69 s on one H100.", "DD-r²SCAN in our DFT code: both charges' relaxations, the points of both curves, and the searches for lower electronic states (160 atoms): 246 s on one H100.", "DD-r²SCAN relaxation of the perfect supercell, and band edges in the primitive cell, in our DFT code (160 atoms): 17 s on one H200.", "HISS in our DFT code: both charges' relaxations, the points of both curves, and the searches for lower electronic states (160 atoms): 303 s on one H100.", "HISS relaxation of the perfect supercell, and band edges in the primitive cell, in our DFT code (160 atoms): 34 s on one H200.", "r²SCAN in our DFT code: both charges' relaxations, the points of both curves, and the searches for lower electronic states (160 atoms): 781 s on 32 vCPUs (AMD EPYC 9755).", "r²SCAN relaxation of the perfect supercell, and band edges in the primitive cell, in our DFT code (160 atoms): 12 s on one H200."]}